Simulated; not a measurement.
{"formula": "Lu2Si2O7", "space_group": "C2/m", "property": "electric field gradients and quadrupole couplings", "method": {"name": "r²SCAN", "program": "dft", "known_error": "In our tests on 74 crystals, 83 quadrupole couplings of various elements lay typically 10% from the measured ones, and within 25% four times in five, though small ones can be far off."}, "notes": ["The gradients are for atoms at rest. Vzz is the tensor's principal value of largest size. A coupling is the size of eQVzz/h, for the isotope's tabulated quadrupole moment Q (Stone, IAEA, INDC(NDS)-0833, 2021). A site's number counts its element's sites in the structure's order.", "Spin–orbit coupling is left out, which can move the gradients at and beside Lu. In our tests it moved some heavy elements' by next to nothing, and Bi's in Bi₂Se₃ by over half.", "The remaining notes are on the crystal's structure and ground state.", "The gap in r²SCAN is typically 20 to 30% too narrow, by our tests."], "structure": {"cell": {"a": 6.758, "b": 8.83, "c": 4.727, "beta": 102.08}, "sites": [["Lu", "4g", 0, 0.3075, 0], ["Si", "4i", 0.22, 0, 0.4114], ["O", "2c", 0, 0, 0.5], ["O", "4i", 0.3846, 0, 0.7154], ["O", "8j", 0.2362, 0.1516, 0.2197]], "relaxed_in": "r²SCAN", "starting_structure": "a measured one from the Crystallography Open Database"}, "values": {"sites": {"Lu": {"Vzz_1e21_V_per_m2": 20.4, "asymmetry": 0.58, "isotope": "175Lu", "quadrupole_coupling_size_MHz": 1718, "highest_NQR_line_MHz": 355}, "Si": {"Vzz_1e21_V_per_m2": 2.05, "asymmetry": 0.38}, "O1": {"Vzz_1e21_V_per_m2": 9.22, "asymmetry": 0.14, "Vzz_axis": "towards a neighbouring Si", "isotope": "17O", "quadrupole_coupling_size_MHz": 5.71, "highest_NQR_line_MHz": 1.71}, "O2": {"Vzz_1e21_V_per_m2": 5.53, "asymmetry": 0.78, "Vzz_axis": "towards a neighbouring Si", "isotope": "17O", "quadrupole_coupling_size_MHz": 3.42, "highest_NQR_line_MHz": 0.938}, "O3": {"Vzz_1e21_V_per_m2": 4.86, "asymmetry": 0.34, "Vzz_axis": "towards a neighbouring Si", "isotope": "17O", "quadrupole_coupling_size_MHz": 3.01, "highest_NQR_line_MHz": 0.882}}}, "ground_state": {"method": "r²SCAN", "program": "dft", "energy_above_hull_meV_per_atom": 0, "magnetic_order": "none"}, "notes_on_the_results": {"notes": ["By Löwdin's projections, O1's p orbital along the axis of Vzz holds 1.59 electrons, and the two across it 1.82 each on average; O2's p orbital along the axis of Vzz holds 1.62 electrons, and the two across it 1.75 each on average; O3's p orbital along the axis of Vzz holds 1.63 electrons, and the two across it 1.75 each on average. These counts move charge from anions to cations, so they compare only between sites with like neighbours, and to about 0.03 electron. They can explain a change of tens of percent in a gradient, but no smaller one."]}, "run_times": {"this_property": ["r²SCAN single point with electric field gradients (11 atoms, 288 k-points): 8 s on 4 vCPUs (AMD EPYC).", "r²SCAN single point (11 atoms, 288 k-points): 10 s on 4 vCPUs (AMD EPYC).", "Together these used 72 vCPU-seconds."]}}